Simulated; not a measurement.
{"formula": "Ca5Pt2Sn5", "space_group": "C2/m", "property": "relaxed structure and formation energy", "method": {"name": "r²SCAN", "program": "dft", "known_error": "On alloys and other crystals with few anions or none in our tests, it missed measured formation enthalpies by 0.05 eV per atom and volumes by 1.5% on average. Its competing phases and elements may have used any of our builds. Put on one zero, their energies agreed within 0.13 meV per atom in nine of ten, but about one magnetic run in fifty ended in another state."}, "notes": ["A learned potential took the relaxation's first steps, and DFT finished it. No distortion of lower symmetry was looked for, except any that an order of spins or orbitals brings, so the crystal may be unstable against one.", "The values with spin–orbit coupling rest on a further run, with no atom moved. All the others leave it out.", "The hull is built from a list of measured and predicted phases of these elements, in the same method. Most of those were relaxed by a learned potential and then loosely by DFT, which in a few left the potential's cell as it was.", "In our tests the cohesive energies of 22 transition metals missed by 0.4 eV per atom on average, and a compound carries its elements' errors in proportion.", "The states at the Fermi level are averaged over about 0.1 eV.", "A label such as Ca1 counts that element's sites, in the structure's order.", "The formation energy is relative to fcc Ca, fcc Pt and grey Sn.", "Our list of phases has no other structure of this formula, so none was compared.", "r²SCAN puts grey tin, the reference for Sn, about 0.1 eV per atom too far below white tin, the metal (against the real difference in Mehl et al., arXiv:2010.07168). So a metal's formation energy can be about 0.1 eV too high for each Sn atom, as our fit to measured intermetallics also finds, with a wide scatter. That changes its energy above the hull only where elemental Sn is a competing phase."], "values": {"formation_energy_eV_per_atom": -0.771, "energy_above_hull_meV_per_atom": 104, "cohesive_energy_eV_per_atom": 3.94, "band_gap_eV": 0.0, "states_at_fermi_level_per_eV_per_atom": 0.52, "unenhanced_sommerfeld_coefficient_mJ_per_K2_per_mol_of_atoms": 1.22, "density_g_per_cm3": 6.37, "volume_Å3_per_atom": 25.73, "magnetic_order": "none", "formation_energy_with_spin_orbit_eV_per_atom": -0.761, "band_gap_with_spin_orbit_eV": 0.0, "states_at_fermi_level_with_spin_orbit_per_eV_per_atom": 0.52, "dimensions_of_bonding": 3, "is_polar": false, "nearest_neighbours_Å": {"Pt–Sn": 2.72, "Ca–Pt": 2.95, "Ca–Sn": 3.12, "Sn–Sn": 3.14}, "neighbours": {"Ca1": "6 Sn (4 at 3.12 and 2 at 3.18 Å), 4 Pt at 3.17 Å and 2 Ca at 3.51 Å", "Ca2": "3 Pt (1 at 2.95 and 2 at 3.38 Å), 7 Sn at 3.34 to 3.63 Å and 5 Ca at 3.51 to 3.82 Å", "Ca3": "8 Sn at 3.15 to 4.01 Å, 1 Pt at 3.32 Å and 5 Ca at 3.73 to 3.96 Å", "Pt": "4 Sn (2 at 2.72, 1 at 2.73 and 1 at 3.12 Å) and 6 Ca at 2.95 to 3.38 Å", "Sn1": "4 Sn (2 at 3.14 and 2 at 3.18 Å) and 8 Ca (4 at 3.55 and 4 at 3.63 Å)", "Sn2": "2 Pt at 2.72 Å (121° apart), 7 Ca at 3.15 to 3.59 Å and 1 Sn at 3.18 Å", "Sn3": "2 Pt at 2.73 and 3.12 Å, 7 Ca (6 at 3.12 to 3.34 and 1 at 4.01 Å) and 1 Sn at 3.14 Å"}, "lowest_mixture_of_other_formulas": [{"formula": "CaSn", "space_group": "Cmcm", "share_of_atoms": 0.5, "formation_energy_eV_per_atom": -0.75, "structure_is_from": "the Materials Project"}, {"formula": "CaPtSn", "space_group": "Pnma", "share_of_atoms": 0.5, "formation_energy_eV_per_atom": -1.0, "structure_is_from": "the Materials Project"}], "energy_above_that_mixture_meV_per_atom": 104}, "structure": {"cell": {"a": 16.326, "b": 4.735, "c": 10.245, "beta": 128.79}, "sites": [["Ca", "2a", 0, 0, 0], ["Ca", "4i", 0.1399, 0, 0.8442], ["Ca", "4i", 0.1581, 0, 0.4907], ["Pt", "4i", 0.3417, 0, 0.9038], ["Sn", "2d", 0, 0.5, 0.5], ["Sn", "4i", 0.2498, 0, 0.2506], ["Sn", "4i", 0.4728, 0, 0.7772]], "relaxed_in": "r²SCAN", "before_relaxation": {"source": "a calculated one from the Alexandria database", "space_group": "C2/m", "cell": {"a": 16.303, "b": 4.778, "c": 10.253, "beta": 128.6}, "sites": [["Ca", "2a", 0, 0, 0], ["Ca", "4i", 0.1389, 0, 0.8431], ["Ca", "4i", 0.1587, 0, 0.4924], ["Pt", "4i", 0.3428, 0, 0.9047], ["Sn", "2d", 0, 0.5, 0.5], ["Sn", "4i", 0.2499, 0, 0.2508], ["Sn", "4i", 0.4693, 0, 0.7748]]}}, "notes_on_the_results": {"notes": ["No moments survive from a start with parallel spins."]}, "run_times": {"relaxation_and_ground_state": ["The learned potential PET-MAD, first guess at the structure, which DFT may not use (12 atoms): 14 s on 4 vCPUs (AMD EPYC).", "r²SCAN single point, 2 runs (12 atoms): 27 s (135 k-points, light settings) and 28 s (40 k-points, spin-polarised) on 4 vCPUs (Intel Xeon).", "r²SCAN single point, 2 runs (12 atoms): 7 s (135 k-points, spin-polarised, light settings) and 15 s (288 k-points) on 16 vCPUs.", "r²SCAN relaxation (12 atoms, 135 k-points, 6 steps): 14 s on 16 vCPUs (AMD EPYC).", "r²SCAN single point with band energies (12 atoms, 135 k-points, bands at 225 k-points): 22 s on 16 vCPUs (AMD EPYC).", "r²SCAN single point with density of states (12 atoms, 72 k-points, 576-point k-mesh for the density of states): 20 s on 16 vCPUs (Intel Xeon).", "r²SCAN+SOC single point with density of states (12 atoms, 72 k-points, 576-point k-mesh for the density of states): 2.6 min on 16 vCPUs (Intel Xeon).", "Together these used 67 vCPU-minutes."]}}